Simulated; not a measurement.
{"formula": "HgCdSnSe4", "space_group": "I-4", "property": "refractive index and optical absorption", "method": {"name": "r²SCAN+rVV10 by independent particles, moved to HSE06's gap, without excitons, local fields, phonons or spin–orbit coupling", "program": "dft", "known_error": "In our tests on 54 crystals with direct gaps over 1.2 eV, it missed the refractive index measured below the gap by 3% on average, while Abbe numbers were about a quarter too high, and absorption near the edge was often only half the measured."}, "notes": ["If p, d or f levels of Hg form a band edge, spin–orbit coupling mixes them, which can shrink the spread between polarisations.", "The onsets share the error of HSE06's gap. In our tests on 150 semiconductors to which it gave 1 to 4 eV, HSE06 missed the measured gap by 0.3 eV on average, and was up to about 1 eV too narrow in ionic ones.", "The remaining notes are on the crystal's structure and ground state.", "Without spin–orbit coupling, a narrow gap in r²SCAN+rVV10 of a compound of Sb, Te, Hg or Tl can be too wide as well as too narrow.", "With spin–orbit coupling a gap in r²SCAN+rVV10 is usually too narrow, so it needn't be nearer the real one than the gap without."], "caution": "Some of these results are doubtful; see the notes after them.", "structure": {"cell": {"a": 5.83, "c": 11.61}, "sites": [["Hg", "2a", 0, 0, 0], ["Cd", "2c", 0, 0.5, 0.25], ["Sn", "2b", 0, 0, 0.5], ["Se", "8g", 0.2099, 0.2697, 0.637]], "relaxed_in": "r²SCAN+rVV10", "starting_structure": "a calculated one from the Open Quantum Materials Database"}, "values": {"refractive_index_at_long_wavelengths": 2.82, "electronic_permittivity": 7.94, "refractive_index_at_589_nm": 3.12, "refractive_index_at_589_nm_by_polarisation": {"across c": 3.1, "along c": 3.16}, "birefringence_at_long_wavelengths": 0.005, "birefringence_at_589_nm": 0.062, "abbe_number": null, "onset_of_direct_absorption_at_1_per_μm_eV": 1.32, "onset_above_band_gap_eV": 0.05, "onset_of_direct_absorption_at_10_per_μm_eV": 2.46, "direct_absorption_at_589_nm_per_μm": 6.4, "efficiency_of_an_ideal_solar_cell_0.5_μm_thick_by_direct_absorption_percent": 31.0}, "ground_state": {"method": "r²SCAN+rVV10", "program": "dft", "energy_above_hull_meV_per_atom": 14, "magnetic_order": "none"}, "notes_on_the_results": {"notes": ["Every transition is moved up by 0.46 eV, which makes the least direct gap 1.28 eV, as in HSE06. That is also its band gap.", "The transition across r²SCAN+rVV10's least direct gap, at Γ, is allowed: its Kane energy 2|p|²/m is 5.11 eV, as a mean over polarisations (7.7 across c and 0.00 along c). That is summed over the 2 transitions within about 0.03 eV of the lowest.", "Some polarisation reaches 1 per μm at 1.30 eV, and at 1.48 eV all of them do, a spread of 0.18 eV. By axis, it is first reached at 1.30 eV across c and 1.48 eV along c.", "Up to 8 eV, the mean ε₂, smoothed by 0.1 eV, has peaks of 7.3 at 3.1 eV, 7.9 at 4.6 eV, 10 at 5.5 eV and 7.9 at 6.7 eV.", "Light of 589 nm lies above the direct gap, so the index there is the real part of a complex one, which we haven't tested and which can change fast with the wavelength. The mean index rises by 0.2231 from 656 to 486 nm, for an Abbe number of 9.5, which doesn't count, since the crystal absorbs at or near those wavelengths.", "Sunlight (AM1.5G) offers 36.5 mA/cm² above the band gap of 1.28 eV, of which a film 500 nm thick on a mirror, with no reflection at its front, absorbs 34.4. With only the radiative loss of a perfect absorber with that gap, a film's efficiency would be 31.0%.", "Spin–orbit coupling, which is left out, narrows the least direct gap by 0.14 eV, and may move the onsets by as much."]}, "run_times": {"this_property": ["HSE06 single point with band energies (7 atoms, 75 k-points, bands at 2 k-points): 65 s on 16 vCPUs (Intel Xeon).", "r²SCAN+rVV10 single point with independent-particle optics (7 atoms, 200 k-points, 100-point k-mesh for the optics, 95 bands, k·p interpolation between the k-points): 61 s on 4 vCPUs (Intel Xeon).", "r²SCAN+rVV10 single point with independent-particle optics (7 atoms, 200 k-points, 1 k-point for the optics, 12 empty bands): 44 s on 4 vCPUs (Intel Xeon).", "Together these used 24 vCPU-minutes."]}}